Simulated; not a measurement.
{"formula": "AlRuO4", "space_group": "P2_1/c", "property": "pair of antisites", "of": {"defect": "Al and Ru on each other's sites", "charge": 0}, "method": {"name": "r²SCAN supercell, relaxed in a fixed cell", "program": "dft", "known_error": "It wasn't checked against measurement; in our tests larger cells changed it by up to 0.52 eV, and may change it by more where the two atoms aren't neighbours or leave their sites."}, "notes": ["Two nearby atoms of unlike elements, from among Al and Ru, were exchanged in an antiferromagnetic supercell of 96 atoms that repeats every 10.5 Å, and all atoms were relaxed in the fixed cell.", "Only the neutral defect was calculated, though in a crystal with a gap a charged one may cost less.", "The remaining notes are on the crystal's structure and ground state.", "r²SCAN can choose the wrong magnetic order, or give one to a crystal that really has none."], "caution": "The crystal's structure or ground state is in some doubt; see the notes after the results.", "structure": {"cell": {"a": 5.343, "b": 4.494, "c": 5.358, "beta": 114.04}, "sites": [["Al", "2a", 0, 0, 0], ["Ru", "2d", 0.5, 0, 0.5], ["O", "4e", 0.1496, 0.1974, 0.3457], ["O", "4e", 0.3424, 0.692, 0.6477]], "relaxed_in": "r²SCAN", "starting_structure": "a calculated one from the Alexandria database"}, "values": {"energy_to_exchange_two_nearby_atoms_eV": 0.35}, "ground_state": {"method": "r²SCAN", "program": "dft", "energy_above_hull_meV_per_atom": 7, "magnetic_order": "antiferromagnetic"}, "notes_on_the_results": {"notes": ["The pair is Al–Ru (2.91 Å), whose exchange takes 0.35 eV.", "The mean distance to the atoms that were nearest to each site goes from 1.91 to 1.94 Å with Ru on Al's site (6 O) and from 1.93 to 1.90 Å with Al on Ru's site (6 O).", "The exchanged atoms' moments: Ru +1.4 μB, against +1.4 on its own site. Each is counted in a sphere whose size follows the atom's shortest bond, so part of a change can come from that. The crystal's gap in r²SCAN is 0.53 eV, and the swap leaves no level deep in it, and no free electrons or holes.", "A learned potential (PET-OMat) gave DFT its first guess, and found no other low minimum by pushing the atoms around this pair, leaving aside any in which it goes back.", "The remaining notes are on the crystal's structure and ground state.", "The crystal lies 7 meV per atom above another structure of this formula, one from our own calculations in space group I4_1md.", "Without a U, the gap in r²SCAN of a compound with moments on an open d shell can be several times too narrow.", "The ground state leaves out spin–orbit coupling, which is strong on Ru, and can change or remove the moments, and with them the order and any gap."]}, "run_times": {"this_property": ["The learned potential PET-OMat, relaxations of a supercell with an antisite pair (96 atoms, 1 defect position): 77 s on 16 vCPUs (AMD EPYC).", "r²SCAN relaxation in a fixed cell, 2 runs (96 atoms, 16 k-points, spin-polarised, 5 steps): 2.0 to 2.1 min each on 16 vCPUs (AMD EPYC).", "r²SCAN single point, 4 runs (spin-polarised): from 18 s (24 atoms, 240 k-points) to 4.2 min (96 atoms, 60 k-points) on 16 vCPUs (AMD EPYC), summing to 6.3 min.", "Together these used 3.1 vCPU-hours.", "Its runs, timed or not, include those on the perfect crystal."]}}